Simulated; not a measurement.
{"formula": "LiAgCl2", "space_group": "I-42d", "property": "band gap", "method": {"name": "HSE06, without phonons or spin–orbit coupling, but for the values that name the coupling", "program": "dft"}, "values": {"band_gap_eV": 4.11, "gap_type": "direct", "valence_top_at": "Γ", "conduction_bottom_at": "Γ", "least_direct_gap_eV": 4.11, "band_gap_with_spin_orbit_eV": 4.06}, "structure": {"cell": {"a": 5.793, "c": 11.072}, "sites": [["Li", "4a", 0, 0, 0], ["Ag", "4b", 0, 0, 0.5], ["Cl", "8d", 0.2148, 0.25, 0.125]], "relaxed_in": "r²SCAN", "starting_structure": "a calculated one from the Open Quantum Materials Database"}, "ground_state": {"method": "r²SCAN", "program": "dft", "energy_above_hull_meV_per_atom": 24, "band_gap_eV": 3.06, "magnetic_order": "none"}, "notes_on_the_results": {"notes": ["The gap with spin–orbit coupling is HSE06's, less the 0.05 eV that the coupling takes from the gap in r²SCAN on this structure."], "on_the_method": {"known_error": "In our tests on ten ionic halides to which it gave 4 to 6 eV, HSE06 was 1.1 to 2.6 eV narrower than the measured band gap."}}, "run_times": {"this_property": ["HSE06 single point with band energies (8 atoms, 32 k-points, bands at 2 k-points): 11 s on 16 vCPUs (AMD EPYC).", "r²SCAN+SOC single point with band energies (8 atoms, 75 k-points, with a search for the band edges over many further k-points): 18 s on 16 vCPUs (AMD EPYC).", "Together these used 7.7 vCPU-minutes.", "Of these, the runs added for a study of the band edges with spin–orbit coupling (methods run: r²SCAN+SOC) used 4.8 vCPU-minutes.", "A calculation may also rest on runs that weren't added for it."]}}